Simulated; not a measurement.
{"formula": "InSnBr3", "space_group": "R-3", "property": "Mössbauer parameters", "of": {"nucleus": "119Sn"}, "method": {"name": "r²SCAN+rVV10", "program": "dft", "known_error": "In our tests its isomer shifts missed 27 measured ones by 0.12 mm/s on average, and its splittings were typically a quarter off, and too large for tin(II)."}, "notes": ["The parameters are for atoms at rest. Velocities are for the γ ray of 23.87 keV. The splitting has the sign of eQVzz, for the excited level's tabulated quadrupole moment Q of −132 mb (Stone, IAEA, INDC(NDS)-0833, 2021).", "The isomer shift is against CaSnO₃ or SnO₂, from the density at the nucleus by a straight line that is fitted to the measured shifts of 27 sites. How well it ranks similar crystals hasn't been tested.", "Spin–orbit coupling is left out, which can move the gradients at and beside In and Sn. In our tests it moved some heavy elements' by next to nothing, and Bi's in Bi₂Se₃ by over half.", "The remaining notes are on the crystal's structure and ground state.", "The gap of a halide in r²SCAN+rVV10 is typically 25 to 35% too narrow, by our tests."], "caution": "The crystal's structure or ground state is in some doubt; see the notes after the results.", "values": {"sites": {"Sn": {"isomer_shift_mm_per_s": 3.82, "quadrupole_splitting_mm_per_s": 0.83, "Vzz_1e21_V_per_m2": -10.0, "asymmetry": 0, "Vzz_axis": "along c"}}}, "structure": {"cell": {"a": 8.446, "c": 16.679}, "sites": [["In", "6c", 0, 0, 0.1043], ["Sn", "6c", 0, 0, 0.3481], ["Br", "18f", 0.0147, 0.2659, 0.2457]], "relaxed_in": "r²SCAN+rVV10", "starting_structure": "a calculated one from the Alexandria database"}, "ground_state": {"method": "r²SCAN+rVV10", "program": "dft", "energy_above_hull_meV_per_atom": 48, "magnetic_order": "none"}, "notes_on_the_results": {"notes": ["By Löwdin's projections, Sn's valence shell holds 1.91 s and 1.50 p electrons, of which the p orbital along the axis of Vzz holds 0.57 electrons, and the two across it 0.47 each on average. These counts move charge from anions to cations, so they compare only between sites with like neighbours, and to about 0.03 electron. In our tests an imbalance of under 0.2 electron followed the gradient poorly. In a few test crystals an s electron was worth about +3.6 mm/s of shift, and a p electron −0.4.", "The remaining notes are on the crystal's structure and ground state.", "The crystal's relaxation moved far from the starting structure.", "Another structure of this formula, one from the Materials Project in space group Fmm2, lies 22 meV per atom below the crystal."]}, "run_times": {"this_property": ["r²SCAN+rVV10 single point with electric field gradients (10 atoms, 5×5×5 k-mesh): 22 s on 4 vCPUs (Intel Xeon).", "r²SCAN+rVV10 single point (10 atoms, 5×5×5 k-mesh): 26 s on 4 vCPUs (Intel Xeon).", "Together these used 3.2 vCPU-minutes."]}}